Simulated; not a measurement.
{"formula": "CaH2P2O7", "space_group": "C2/c", "property": "electric field gradients and quadrupole couplings", "method": {"name": "r²SCAN", "program": "dft", "known_error": "In our tests on 74 crystals, 83 quadrupole couplings of various elements lay typically 10% from the measured ones, and within 25% four times in five, though small ones can be far off."}, "notes": ["The gradients are for atoms at rest. Vzz is the tensor's principal value of largest size. A coupling is the size of eQVzz/h, for the isotope's tabulated quadrupole moment Q (Stone, IAEA, INDC(NDS)-0833, 2021). A site's number counts its element's sites in the structure's order.", "Our tests had no ²H. Where water or a CH₃, NH₃ or NH₄ group turns, a measured coupling is an average, and can be far smaller.", "The remaining notes are on the crystal's structure and ground state.", "The gap in r²SCAN is typically 20 to 30% too narrow, by our tests."], "caution": "Some of these results are doubtful; see the notes after them.", "values": {"sites": {"Ca": {"Vzz_1e21_V_per_m2": -3.59, "asymmetry": 0.92, "isotope": "43Ca", "quadrupole_coupling_size_MHz": 3.54, "highest_NQR_line_MHz": 0.689}, "H": {"Vzz_1e21_V_per_m2": 2.34, "asymmetry": 0.13, "isotope": "2H", "quadrupole_coupling_size_MHz": 0.161, "highest_NQR_line_MHz": 0.126}, "P": {"Vzz_1e21_V_per_m2": -5.93, "asymmetry": 0.77}, "O1": {"Vzz_1e21_V_per_m2": 12.8, "asymmetry": 0.51, "Vzz_axis": "at 27° to its shortest bond (to P)", "isotope": "17O", "quadrupole_coupling_size_MHz": 7.92, "highest_NQR_line_MHz": 2.27}, "O2": {"Vzz_1e21_V_per_m2": 8.1, "asymmetry": 0.04, "Vzz_axis": "towards a neighbouring P", "isotope": "17O", "quadrupole_coupling_size_MHz": 5.01, "highest_NQR_line_MHz": 1.5}, "O3": {"Vzz_1e21_V_per_m2": 11.0, "asymmetry": 0.96, "Vzz_axis": "at 37° to the line to its nearest atom, an H", "isotope": "17O", "quadrupole_coupling_size_MHz": 6.8, "highest_NQR_line_MHz": 1.81}, "O4": {"Vzz_1e21_V_per_m2": 8.37, "asymmetry": 0.36, "Vzz_axis": "towards a neighbouring P", "isotope": "17O", "quadrupole_coupling_size_MHz": 5.18, "highest_NQR_line_MHz": 1.52}}}, "structure": {"cell": {"a": 7.355, "b": 8.094, "c": 9.81, "beta": 100.97}, "sites": [["Ca", "4a", 0, 0, 0], ["H", "8f", 0.2138, 0.293, 0.1509], ["P", "8f", 0.1643, 0.3849, 0.6907], ["O", "4e", 0, 0.5252, 0.25], ["O", "8f", 0.0918, 0.24, 0.6049], ["O", "8f", 0.1949, 0.1728, 0.174], ["O", "8f", 0.2433, 0.0206, 0.8755]], "relaxed_in": "r²SCAN", "starting_structure": "a calculated one from the Materials Project"}, "ground_state": {"method": "r²SCAN", "program": "dft", "energy_above_hull_meV_per_atom": 0, "magnetic_order": "none"}, "notes_on_the_results": {"notes": ["By Löwdin's projections, O1's p orbital along the axis of Vzz holds 1.48 electrons, and the two across it 1.80 each on average; O3's p orbital along the axis of Vzz holds 1.48 electrons, and the two across it 1.79 each on average; O4's p orbital along the axis of Vzz holds 1.55 electrons, and the two across it 1.77 each on average. These counts move charge from anions to cations, so they compare only between sites with like neighbours, and to about 0.03 electron. In our tests such counts followed large changes of a gradient, but not always those of about 10%.", "Where the asymmetry is near 1, Vzz's sign and axis say little."]}, "run_times": {"this_property": ["r²SCAN single point with electric field gradients (24 atoms, 120 k-points): 5 s on 16 vCPUs (AMD EPYC).", "r²SCAN single point (24 atoms, 120 k-points): 8 s on 16 vCPUs (AMD EPYC).", "Together these used 3.5 vCPU-minutes."]}}